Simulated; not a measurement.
{"formula": "AlPuF6", "space_group": "Fm-3m", "property": "relaxed structure and formation energy", "method": {"name": "r²SCAN+U (U = 1 eV on Pu)", "program": "dft", "known_error": "On 18 oxides and halides of Np and Pu in our tests, each left out of the fit of its elements' energies, it missed measured formation enthalpies by 0.04 eV per atom on average, but, partly against estimated enthalpies, it put some halides 0.05 to 0.27 too low."}, "notes": ["A learned potential took the relaxation's first steps, and DFT finished it. No distortion of lower symmetry was looked for, except any that an order of spins or orbitals brings, so the crystal may be unstable against one.", "The values with spin–orbit coupling rest on a further run, with no atom moved and the spins started along c. All the others leave it out.", "The hull is built from a list of measured and predicted phases of these elements, in the same method. Most of those were relaxed by a learned potential and then loosely by DFT, which in a few left the potential's cell as it was.", "The energies of the metals with a U, and of O₂, F₂ and Cl₂, each have a shift that is fitted to measured formation enthalpies.", "The density takes Pu's mass number as 244.", "The formation energy is relative to fcc Al, Pu's fitted energy and F₂'s fitted energy.", "Our list of phases has no other structure of this formula, so none was compared.", "The moments on plutonium are the spins alone, without the orbital moment, which opposes the spin and is usually as large or larger. The real moments on plutonium, and their order, may be quite different, or they may vanish. With five 5f electrons plutonium's real moment is about 1 μB at most, and with six it is zero, so a larger spin here doesn't mean a larger real moment.", "Plutonium has no stable isotope, so this crystal is radioactive.", "The formation energy isn't corrected for spin–orbit coupling.", "In our tests on NpO₂ and PuO₂, the gap in r²SCAN+U was 0.9 to 1.4 eV too narrow (against the measured gaps in McCleskey et al., J. Appl. Phys. 113, 013515, 2013).", "With spin–orbit coupling a gap in r²SCAN+U is usually too narrow, so it needn't be nearer the real one than the gap without.", "r²SCAN+U can choose the wrong magnetic order, or give one to a crystal that really has none."], "caution": "Some of these results are doubtful; see the notes after them.", "structure": {"cell": {"a": 8.204}, "sites": [["Al", "4a", 0, 0, 0], ["Pu", "4b", 0.5, 0.5, 0.5], ["F", "24e", 0.2202, 0, 0]], "relaxed_in": "r²SCAN+U (U = 1 eV on Pu)", "before_relaxation": {"source": "a calculated one from the Alexandria database", "space_group": "Fm-3m", "cell": {"a": 8.245}, "sites": [["Al", "4a", 0, 0, 0], ["Pu", "4b", 0.5, 0.5, 0.5], ["F", "24e", 0.2217, 0, 0]]}}, "values": {"formation_energy_eV_per_atom": -3.964, "energy_above_hull_meV_per_atom": 94, "band_gap_eV": 2.24, "gap_is_direct": true, "least_direct_gap_eV": 2.24, "density_g_per_cm3": 4.63, "volume_Å3_per_atom": 17.25, "magnetic_order": "ferromagnetic", "kind_of_order_is_decided_in_this_method": false, "net_moment_μB_per_formula_unit": 5.0, "band_gap_with_spin_orbit_eV": 1.97, "dimensions_of_bonding": 3, "is_polar": false, "nearest_neighbours_Å": {"Al–F": 1.81, "Pu–F": 2.3}, "neighbours": {"Al": "6 F at 1.81 Å [AlF₆ octahedron]", "Pu": "6 F at 2.30 Å [PuF₆ octahedron]", "F": "1 Al at 1.81 Å and 1 Pu at 2.30 Å"}, "lowest_mixture_of_other_formulas": [{"formula": "AlF3", "space_group": "R-3c", "share_of_atoms": 0.5, "formation_energy_eV_per_atom": -3.886, "structure_is_from": "the Materials Project"}, {"formula": "PuF3", "space_group": "P6_3cm", "share_of_atoms": 0.5, "formation_energy_eV_per_atom": -4.229, "structure_is_by_analogy": true}], "energy_above_that_mixture_meV_per_atom": 94}, "notes_on_the_results": {"notes": ["The lowest orders that were compared lie within 1 meV per magnetic atom of each other, so in this method the crystal would order only below about 10 K, if at all, unless other pairs of spins couple more strongly.", "Through its 6 F, Al shares corners with 6 Pu. Through its 6 F, Pu shares corners with 6 Al.", "The magnetic order is undecided, since the lowest states are too close to rank with confidence.", "An order of the f orbitals strains the crystal by up to 0.5% and shifts atoms by up to 0.01 Å, which is averaged out in the structure that is given. Before that averaging, Pu has 6 F (4 at 2.28 and 2 at 2.32 Å).", "Occupations of the f shells' natural orbitals, out of 1 for each spin, with U = 1 eV on Pu: Pu, majority 1.00, 0.99 × 4, 0.05 × 2 and minority 0.04 × 2, 0.03, 0.02, 0.01 × 2, 0.00. These 5f orbitals are found without spin–orbit coupling, which would mix them, so the real states are combinations of them.", "The electrons with a U may settle in several states, and this is the lowest that a search found in this cell. The orbitals with a U have less symmetry than the starting structure, and the atoms were free to follow.", "The band gap is direct, at X. Both edges of the gap belong to the majority spin. The valence bands are as high at W, to within 0.01 eV. The conduction bands are as low at a point near k = (0.56, 0.56, 0), to within 0.01 eV. Here k is in the reciprocal axes of the conventional cell."]}, "run_times": {"relaxation_and_ground_state": ["The learned potential PET-OMat, first guess at the structure, which DFT may not use (8 atoms): 10 s on 4 vCPUs (AMD EPYC).", "r²SCAN+U single point, 13 runs (spin-polarised): from 11 s (8 atoms, 75 k-points, light settings) to 27 s (16 atoms, 32 k-points, light settings) on 4 vCPUs (Intel Xeon), summing to 3.5 min.", "r²SCAN+U search for the lowest filling of the orbitals, 3 runs (8 atoms, 16 k-points, spin-polarised, light settings): 7 to 37 s each on 4 vCPUs (Intel Xeon), summing to 52 s.", "r²SCAN+U relaxation, 3 runs (8 atoms, spin-polarised): from 38 s (75 k-points, 4 steps) to 1.7 min (75 k-points, 10 steps) on 4 vCPUs (Intel Xeon), summing to 3.2 min.", "r²SCAN+U relaxation, 3 runs (spin-polarised, 2 steps): from 21 s (8 atoms, 7×7×7 k-mesh) to 47 s (16 atoms, 216 k-points) on 16 vCPUs, summing to 91 s.", "r²SCAN+U single point with band energies (8 atoms, 432 k-points, bands at 61 k-points, spin-polarised): 22 s on 16 vCPUs (Intel Xeon).", "r²SCAN+U single point with band energies, 2 runs (8 atoms, spin-polarised): 18 s (75 k-points, bands at 13 k-points) and 42 s (432 k-points, bands at 40 k-points) on 4 vCPUs (Intel Xeon).", "r²SCAN+U+SOC single point with band energies (8 atoms, 75 k-points, bands at 13 k-points): 98 s on 4 vCPUs (Intel Xeon).", "r²SCAN+U+SOC single point with band energies (8 atoms, 75 k-points, with a search for the band edges over many further k-points): 55 s on 16 vCPUs (Intel Xeon).", "Together these used 86 vCPU-minutes."]}}